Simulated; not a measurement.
{"formula": "La2MgAu3Sn4", "space_group": "P-4m2", "property": "Bader charges", "method": {"name": "r²SCAN, with Bader's analysis of the density", "program": "our DFT code", "known_error": "In our tests on over 100 crystals, our DFT code's and VASP's mean charges of an element differed by 0.01 e in the median, and by about 0.3 e at most, in perchlorates, where our DFT code's match a calculation with all the electrons."}, "notes": ["Sites are numbered by element in the order of the structure's list, and are given only where an element's atoms differ by 0.05 e or more.", "A Bader charge is not an oxidation state: in a salt it's usually smaller, and in an alloy it also counts how the atoms share the space.", "Our own script averages the atoms' charges, and gives any maximum of the density on a bond between two like atoms of a non-metal or metalloid to those atoms.", "Electrons between the atoms, as in an electride, count as an atom's unless the density has a maximum there.", "The values leave out spin–orbit coupling.", "The remaining notes are on the crystal's structure and ground state.", "r²SCAN puts grey tin, the reference for Sn, about 0.1 eV per atom too far below white tin, the metal (against the real difference in Mehl et al., arXiv:2010.07168). So a metal's formation energy can be about 0.1 eV too high for each Sn atom, as our fit to measured intermetallics also finds, with a wide scatter. That changes its energy above the hull only where elemental Sn is a competing phase."], "values": {"mean_charges_e": {"La": 1.58, "Mg": 1.54, "Au": -1.2, "Sn": -0.28}, "charges_of_unlike_sites_e": {"Sn1": 0.23, "Sn2": 0.23, "Sn3": -0.78}, "mean_basin_volumes_Å3": {"La": 24.7, "Mg": 6.8, "Au": 27.8, "Sn": 26.8}}, "structure": {"cell": {"a": 4.553, "c": 11.907}, "sites": [["La", "2g", 0, 0.5, 0.2495], ["Mg", "1a", 0, 0, 0], ["Au", "1b", 0.5, 0.5, 0], ["Au", "2g", 0, 0.5, 0.6381], ["Sn", "1c", 0.5, 0.5, 0.5], ["Sn", "1d", 0, 0, 0.5], ["Sn", "2g", 0, 0.5, 0.8606]], "relaxed_in": "r²SCAN", "starting_structure": "a calculated one from the Alexandria database"}, "ground_state": {"method": "r²SCAN", "program": "our DFT code", "energy_above_hull_meV_per_atom": 55, "magnetic_order": "none"}, "run_times": {"this_property": ["Our DFT code, r²SCAN single point with Bader charges (10 atoms, 384 k-points): 66 s on 4 vCPUs (Intel Xeon)."]}}